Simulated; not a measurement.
{"formula": "Hg(ClO4)2·6H2O", "space_group": "P-3m1", "property": "Bader charges", "method": {"name": "r²SCAN+rVV10, with Bader's analysis of the density", "program": "our DFT code", "known_error": "In our tests on over 100 crystals, our DFT code's and VASP's mean charges of an element differed by 0.01 e in the median, and by about 0.3 e at most, in perchlorates, where our DFT code's match a calculation with all the electrons."}, "notes": ["Sites are numbered by element in the order of the structure's list, and are given only where an element's atoms differ by 0.05 e or more.", "A Bader charge is not an oxidation state: in a salt it's usually smaller, and in an alloy it also counts how the atoms share the space.", "Our own script averages the atoms' charges, and gives any maximum of the density on a bond between two like atoms of a non-metal or metalloid to those atoms.", "The values leave out spin–orbit coupling.", "The remaining notes are on the crystal's structure and ground state.", "In a crystal of molecules, the gap in r²SCAN+rVV10 was typically 35 to 45% narrower than by G₀W₀ in our tests.", "With spin–orbit coupling a gap in r²SCAN+rVV10 is usually too narrow, so it needn't be nearer the real one than the gap without."], "values": {"mean_charges_e": {"Hg": 1.28, "H": 0.62, "Cl": 3.32, "O": -1.1}, "charges_of_unlike_sites_e": {"O1": -1.06, "O2": -1.16, "O3": -1.05}, "mean_basin_volumes_Å3": {"Hg": 18.7, "H": 2.1, "Cl": 5.4, "O": 16.0}}, "structure": {"cell": {"a": 7.924, "c": 5.12}, "sites": [["Hg", "1a", 0, 0, 0], ["H", "12j", 0.0808, 0.3578, 0.2647], ["Cl", "2d", "1/3", "2/3", 0.8159], ["O", "2d", "1/3", "2/3", 0.0985], ["O", "6i", 0.1371, 0.8629, 0.2749], ["O", "6i", 0.4329, 0.5671, 0.7206]], "relaxed_in": "r²SCAN+rVV10", "starting_structure": "a calculated one from the Materials Project"}, "ground_state": {"method": "r²SCAN+rVV10", "program": "our DFT code", "energy_above_hull_meV_per_atom": 79, "magnetic_order": "none"}, "run_times": {"this_property": ["Our DFT code, r²SCAN+rVV10 single point with Bader charges (29 atoms, 180 k-points): 10 s on 16 vCPUs (AMD EPYC)."]}}